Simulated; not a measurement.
{"formula": "Pt2AlSi", "space_group": "P2_1/m", "property": "electric field gradients and quadrupole couplings", "method": {"name": "r²SCAN", "program": "dft", "known_error": "These runs use's own PAW data, which differ from the ground state's."}, "notes": ["The gradients are for atoms at rest. Vzz is the tensor's principal value of largest size. A coupling is the size of eQVzz/h, for the isotope's tabulated quadrupole moment Q (Stone, IAEA, INDC(NDS)-0833, 2021).", "Spin–orbit coupling is left out, which can move the gradients at and beside Pt. In our tests it moved some heavy elements' by next to nothing, and Bi's in Bi₂Se₃ by over half.", "We haven't compared a gradient at Pt with measurement, so the known error doesn't cover it."], "caution": "Some of these results are doubtful; see the notes after them.", "values": {"sites": {"Pt": {"Vzz_1e21_V_per_m2": -25.9, "asymmetry": 0.27, "Vzz_axis": "along b (towards a neighbouring Pt)"}, "Al": {"Vzz_1e21_V_per_m2": 0.94, "asymmetry": 0.84, "isotope": "27Al", "quadrupole_coupling_size_MHz": 3.32, "highest_NQR_line_MHz": 0.902}, "Si": {"Vzz_1e21_V_per_m2": 2.47, "asymmetry": 0.85}}}, "structure": {"cell": {"a": 3.8, "b": 5.366, "c": 6.335, "beta": 92.87}, "sites": [["Pt", "4f", 0.2229, 0.0008, 0.2247], ["Al", "2e", 0.7392, 0.25, 0.4214], ["Si", "2e", 0.2858, 0.25, 0.8964]], "relaxed_in": "r²SCAN", "starting_structure": "a calculated one from the Alexandria database"}, "ground_state": {"method": "r²SCAN", "program": "dft", "energy_above_hull_meV_per_atom": 104, "magnetic_order": "none"}, "notes_on_the_results": {"notes": ["By Löwdin's projections in the DFT code, Pt's d orbitals hold 8.98 electrons, and dxy + dx²−y² − (dxz + dyz)/2 − dz² is +0.12, with z along the axis of Vzz. These counts move charge from anions to cations, so they compare only between sites with like neighbours, and to about 0.03 electron. A positive imbalance makes Vzz more positive, but uneven p orbitals, which aren't counted, often outweigh it.", "The gradient at Pt is what is left of large parts that cancel.", "At Al and Si, a coarser mesh of k-points may change the gradient by up to a quarter, or by 0.04 × 10²¹ V/m² where it is small.", "Where the asymmetry is near 1, Vzz's sign and axis say little."]}, "run_times": {"this_property": ["r²SCAN single point with electric field gradients (8 atoms, 3,080 k-points): 41 s on 16 vCPUs (Intel Xeon).", "r²SCAN single point with electric field gradients on a coarser k-mesh as a check (8 atoms, 1,440 k-points): 85 s on 4 vCPUs (Intel Xeon).", "r²SCAN single point (8 atoms, 672 k-points): 19 s on 16 vCPUs (Intel Xeon).", "Together these used 22 vCPU-minutes."]}}